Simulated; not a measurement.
{"formula": "Li4Ce3Se8", "space_group": "R-3m", "property": "refractive index and optical absorption", "method": {"name": "r²SCAN+rVV10 by independent particles, moved to HSE06's gap, without excitons, local fields, phonons or spin–orbit coupling", "program": "dft", "known_error": "In our tests on 54 crystals with direct gaps over 1.2 eV, it missed the refractive index measured below the gap by 3% on average, while Abbe numbers were about a quarter too high, and absorption near the edge was often only half the measured."}, "notes": ["r²SCAN+rVV10 misplaces the f levels of Ce, so the transitions from or to them are unreliable.", "The onsets share the error of HSE06's gap. In our three tests on gaps that end in an empty f level, HSE06 without spin–orbit coupling lay 0 to 1.1 eV above the measured optical gap.", "Coordinates of k are in the reciprocal axes of the conventional cell.", "The remaining notes are on the crystal's structure and ground state.", "r²SCAN leaves the 4f electron of trivalent Ce at the Fermi level, which can make an insulator a metal. A partly filled 4f shell has several states in r²SCAN, and a calculation can end in one that is up to 0.1 eV per atom above the lowest."], "caution": "Some of these results are doubtful; see the notes after them.", "values": {"refractive_index_at_long_wavelengths": 2.61, "electronic_permittivity": 6.79, "refractive_index_at_589_nm": 3.35, "refractive_index_at_589_nm_by_polarisation": {"across c": 3.55, "along c": 2.91}, "birefringence_at_long_wavelengths": 0.253, "birefringence_at_589_nm": 0.633, "abbe_number": null, "onset_of_direct_absorption_at_1_per_μm_eV": 1.88, "onset_above_band_gap_eV": 0.19, "onset_of_direct_absorption_at_10_per_μm_eV": 2.1, "direct_absorption_at_589_nm_per_μm": 10, "efficiency_of_an_ideal_solar_cell_0.5_μm_thick_by_direct_absorption_percent": 23.1}, "structure": {"cell": {"a": 8.235, "c": 20.144}, "sites": [["Li", "3a", 0, 0, 0], ["Li", "3b", 0, 0, 0.5], ["Li", "6c", 0, 0, 0.3666], ["Ce", "9d", 0.5, 0, 0.5], ["Se", "6c", 0, 0, 0.2441], ["Se", "18h", 0.1642, 0.8358, 0.0881]], "relaxed_in": "r²SCAN+rVV10", "starting_structure": "a calculated one from the Alexandria database"}, "ground_state": {"method": "r²SCAN+rVV10", "program": "dft", "energy_above_hull_meV_per_atom": 124, "magnetic_order": "none"}, "notes_on_the_results": {"notes": ["Every transition is moved up by 0.79 eV, which makes the least direct gap 1.75 eV, as in HSE06. The band gap in HSE06 is 1.69 eV, and without phonons nothing is absorbed between the two.", "The transition across r²SCAN+rVV10's least direct gap, at the zone-boundary point k = (0, 0.5, 1), is forbidden or nearly so: its Kane energy 2|p|²/m is under 0.01 eV. The first transition at that point whose mean Kane energy is 1 eV or more lies 2.42 eV higher.", "The polarisations' onsets lie close together: their spread, from where one reaches 1 per μm to where all do, is 0.02 eV.", "Up to 9 eV, the mean ε₂, smoothed by 0.1 eV, has 5 peaks, of which the lowest in energy and the most prominent are 6.4 at 2.6 eV, 4.5 at 5.3 eV, 8.1 at 7.0 eV and 8.6 at 7.8 eV.", "Light of 589 nm lies above the direct gap, so the index there is the real part of a complex one, which we haven't tested and which can change fast with the wavelength. The mean index doesn't rise from 656 nm to 486, where it is 3.17 and 3.13, so it has no Abbe number.", "Sunlight (AM1.5G) offers 22.7 mA/cm² above the band gap of 1.69 eV, of which a film 500 nm thick on a mirror, with no reflection at its front, absorbs 18.1 by direct transitions. With only the radiative loss of a perfect absorber with that gap, a film's efficiency would be 23.1%.", "Spin–orbit coupling, which is left out, narrows the band gap by 0.06 eV, and may move the onsets by as much.", "The remaining notes are on the crystal's structure and ground state.", "At its size, the gap in r²SCAN+rVV10 is typically 20 to 40% too narrow, by our tests, and can be under half the real one.", "Its Ce comes out tetravalent, with no moment, which is doubtful in a compound without N, O, F or Cl: in our tests Ce was trivalent in all 30 such compounds that had a gap and a measured structure, though most of their formulas ask for that. So the real crystal, if it exists, may have moments on Ce, and then a narrower gap or none, whatever the method's usual error."]}, "run_times": {"this_property": ["HSE06 single point with band energies (15 atoms, 50 k-points, bands at 2 k-points): 98 s on 16 vCPUs (AMD EPYC).", "r²SCAN+rVV10 single point with independent-particle optics (15 atoms, 108 k-points, 196 bands, k·p interpolation between the k-points): 51 s on 4 vCPUs (AMD EPYC).", "r²SCAN+rVV10 single point with independent-particle optics (15 atoms, 108 k-points, 1 k-point for the optics, 59 empty bands): 29 s on 4 vCPUs (AMD EPYC).", "Together these used 31 vCPU-minutes."]}}